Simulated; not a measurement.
{"formula": "Ho5Ir2", "space_group": "C2/c", "property": "orbital make-up of the electronic states", "method": {"name": "r²SCAN, with Löwdin's projections of the states", "program": "our DFT code", "known_error": "In our tests on 61 crystals, our DFT code and VASP agreed within 0.05 eV on a centre and 1 point on a share nine times in ten, but another choice of orbitals often changes a share by 10 to 60% of itself, and typically moves a centre by 0.1 eV, or by 0.3 for an early metal's d and 0.7 for a metal's p."}, "notes": ["Our DFT code projects the states on free atoms' orbitals, made orthogonal by Löwdin's method, and our own script averages over energy, so counts and shares are approximate.", "A shell's centre is the mean energy of the middle 80% of its filled states, over all its element's atoms, and its marks are the means around their 10% and 90% points. Its count includes its share of the bonds, so a formally empty shell has one too.", "Energies are from the Fermi level, and states are counted down to −12 eV, or −17 for Ho 5d. A shell may have gaps between its marks, so its centre is a mean and needn't be a level. Weight in a distant band can pull a mark far out, and the centre too.", "Densities of states are of both spins, and are converged to about 5%, except beside narrow peaks and in dips. Those at the Fermi level are averaged over about 0.1 eV, so beside a steep edge they take in its tail.", "The rest of the states lies in shells that aren't named, such as most elements' outer s, or in no orbital, as between the atoms. Most metals' empty p shells aren't projected on, so their neighbours' counts and shares take in part of that weight.", "The d shell of Ho is wide enough to take in part of the neighbours' states, so its weight in the filled states and at the Fermi level can be too high.", "These states are calculated without spin–orbit coupling, which would split Ir 5d.", "The remaining notes are on the crystal's structure and ground state.", "Ho is calculated as trivalent, with its 4f electrons held in the core, so their moment and levels are left out. Its PAW file is pslibrary's, regenerated with an added f projector that was set by agreement with VASP.", "The ground state's values with spin–orbit coupling are our DFT code's without it, plus the changes that VASP finds in r²SCAN, since our DFT code can't add it with our PAW files that hold 4f electrons in the core."], "values": {"filled_shells": {"Ho 5d": {"electrons_per_atom": 2.0, "centre_eV": -2.1, "lower_mark_eV": -3.8, "upper_mark_eV": -0.3}, "Ir 5d": {"electrons_per_atom": 8.1, "centre_eV": -2.95, "lower_mark_eV": -3.5, "upper_mark_eV": -2.2}}, "states_at_the_fermi_level_per_eV_per_atom": 0.85, "mean_states_per_eV_per_atom_in_ranges_from_the_fermi_level": {"−1.5 to 0 eV": 0.54, "−0.3 to 0 eV": 0.76, "0 to 0.3 eV": 0.95, "0 to 1.5 eV": 0.93}, "shares_at_the_fermi_level_percent": {"Ho 5d": 77, "Ir 5d": 6, "the rest": 17}, "states_at_the_fermi_level_per_eV_per_atom_of_its_element": {"Ho 5d": 0.92, "Ir 5d": 0.19}}, "structure": {"cell": {"a": 15.54, "b": 6.467, "c": 7.128, "beta": 96.81}, "sites": [["Ho", "4e", 0, 0.0693, 0.25], ["Ho", "8f", 0.0917, 0.3806, 0.9175], ["Ho", "8f", 0.22, 0.0648, 0.319], ["Ir", "8f", 0.1094, 0.2182, 0.5723]], "relaxed_in": "r²SCAN", "starting_structure": "a calculated one from the Materials Project"}, "ground_state": {"method": "r²SCAN", "program": "our DFT code", "energy_above_hull_meV_per_atom": 0, "magnetic_order_without_4f_moments": "none"}, "notes_on_the_results": {"notes": ["Within 1.5 eV of the Fermi level the density of states, per eV and atom and averaged over about 0.1 eV, is highest (1.34) at the upper end of that range. Within 1.5 eV of the Fermi level it is lowest (0.34) at −1.00 eV."]}, "run_times": {"this_property": ["Our DFT code, r²SCAN single point with density of states (14 atoms, 180 k-points, 1,210-point k-mesh for the density of states): 84 s on 16 vCPUs (AMD EPYC)."]}}